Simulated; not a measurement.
{"step": "CCHCHCHC(C)CHC* + O* → CCHC(C)CHCCHC* + OH*", "face": "Ru(10-11)", "about": "Part of a network of reactions for the thermal atomic layer deposition of Ru on itself. The slab was cut from the crystal at rev-vdW-DF2's lattice (a = 2.711, c = 4.276 Å), and is 6.5 Å thick, with its lowest 50% of atoms held. In rev-vdW-DF2 its surface energy is 10% above that of the lowest face that was tried, (0001). In rev-vdW-DF2's tests of this slab with Cl, CO and an adatom, a finer k-mesh than the energies' moved an energy of adsorption by up to 0.02 eV (1.0%), a wider cell (where the site was the same) by 0.008 eV (0.4%), and more held layers by 0.09 eV (4.8%), where the percentages are of those energies' mean size.", "method": "Plane-wave PAW DFT in our DFT code. rev-vdW-DF2 made the structures and vibrations, from starts that learned potentials proposed, and r²SCAN+rVV10, optB88-vdW and RPBE are single points on those structures. optB88-vdW is close kin to rev-vdW-DF2, so their agreement shows little, and RPBE has no dispersion, so it binds large fragments too weakly. A star marks what is adsorbed. Each fragment is alone in its cell on a clean face, where a film that grows is crowded and rough. Energies are electronic, with no zero-point energy unless they say so. The slab is Ru56, with its lowest 28 atoms held, in a cell of 0.93 nm² by 22.5 Å, with a dipole correction. Its k-mesh is 2×2 shifted for structures and 3×3 for energies, which are extrapolated from a Gaussian smearing of 0.2 eV. Each energy had a search for lower electronic states. rev-vdW-DF2's also tested for a magnet, and the other methods have spin only where it found one. Wavenumbers are with the slab held still, so by the reduced mass the stretch of a bond to one of its atoms is too low, by up to about half where that atom is much the lighter. Reactants and products are each at their lowest found, and apart, from runs that aren't among those timed here. Atoms count as bonded within 1.22 times the sum of their covalent radii plus 0.1 Å, and hollows of different stacking aren't told apart.", "search": "The learned potential PET-MAD began 18 scans and 40 guesses with the bonds half made, and refined the lowest, which it also tried at 24 other places. Another learned potential climbed from 32 copies of the lowest tops. DFT tried 4 of the lowest paths, and a lower one may exist. Moves between sites and conformers are taken to be faster than the step. One calculator jumped between all these structures, which is the likely cause of any warning on its trajectory's energy.", "known_errors": ["Against 15 barriers of small molecules on Ru, Rh, Ir and NiAl, derived from measurements (three are those of functionals that match molecular beams, one of them RPBE), the mean absolute error was 0.41 eV (46% of the mean size) in rev-vdW-DF2, 0.50 (55%) in r²SCAN+rVV10, 0.35 (39%) in optB88-vdW and 0.16 (18%) in RPBE. On average rev-vdW-DF2 put the 7 from the gas 0.56 eV (77%) too low, the 5 splittings on the surface 0.29 eV (31%) too low and the 3 recombinations 0.28 eV (22%) too high. In rev-vdW-DF2, 29 differences between them of over 0.2 eV (0.87 on average) were 58% off, and 86% had the right sign. So rev-vdW-DF2 missed our pass mark (0.2 eV and 25%, with differences under 50% off and 85% right in sign). RPBE met it. Trends between faces are barely tested. No measured case had a halogen, a precursor or a large ligand, or was on Mo or a silicide.", "A random 162 steps were searched again on PET-MAD alone, about three times as hard and from another seed. In rev-vdW-DF2 its top was over 0.1 eV lower (about 14% of a typical barrier) in 24, and that much higher in 11. Only 10 of the lower ones were converged saddles that lead to the products, and those were at most 0.5 eV lower.", "As a test of the program alone, VASP made r²SCAN+rVV10 single points on the same structures for 1099 steps of smaller fragments without spin. Its barriers differed from our DFT code's by a mean 0.004 eV (0.6% of their mean size), and by at most 0.03."], "outcome": "The top is a saddle that was converged on DFT's forces, with a negative curvature along its mode. DFT relaxations from its two sides gave the structures before and after it. Those could stop at 0.05 eV/Å, so either may be a shelf and no true minimum.", "top_above_the_reactants_eV": {"rev-vdW-DF2": 1.42, "r²SCAN+rVV10": 1.54, "optB88-vdW": 1.46, "RPBE": 1.53, "range": "0.12 eV, 8% of their mean size (0.12 eV without RPBE)"}, "reaction_energy_eV": {"rev-vdW-DF2": 0.16, "r²SCAN+rVV10": 0.12, "optB88-vdW": 0.2, "RPBE": 0.22, "range": "0.10 eV, 57% of their mean size (0.08 eV without RPBE)", "signs": "agree"}, "rates": {"about": "By transition-state theory, at kT/h over the highest in free energy of the top and the two sides, with no tunnelling, diffusion or count of equivalent paths. Where two fragments meet, a constant is per site, and is to be multiplied by both coverages. The adsorbate's atoms vibrate harmonically on a rigid slab, with imaginary modes and those under 50 cm⁻¹ raised to that, which understates the entropy of what is loosely bound.", "°C": [200, 300, 400], "forward": {"rev-vdW-DF2_zero_point_change_to_the_top_eV": -0.17, "rev-vdW-DF2_prefactor_over_the_top_at_300_°C_per_s": "1.0e+13", "log10_rate_constant_per_s": {"rev-vdW-DF2": [-0.4, 2.0, 3.7], "r²SCAN+rVV10": [-1.7, 0.9, 2.8], "optB88-vdW": [-0.8, 1.7, 3.4], "RPBE": [-1.5, 1.1, 2.9], "range": [1.3, 1.1, 0.9], "range_without_RPBE": [1.3, 1.1, 0.9]}}, "backward": {"rev-vdW-DF2_zero_point_change_to_the_top_eV": -0.14, "rev-vdW-DF2_prefactor_over_the_top_at_300_°C_per_s": "7.9e+12", "log10_rate_constant_per_s": {"rev-vdW-DF2": [1.0, 3.1, 4.6], "r²SCAN+rVV10": [-0.8, 1.6, 3.3], "optB88-vdW": [1.0, 3.1, 4.6], "RPBE": [0.4, 2.6, 4.2], "range": [1.8, 1.5, 1.3], "range_without_RPBE": [1.8, 1.5, 1.3]}}}, "in_rev-vdW-DF2": {"apart": {"CCHCHCHC(C)CHC*": "C to 4 Ru (×3); C to 1 Ru (×5)", "O*": "O to 3 Ru", "CCHC(C)CHCCHC*": "C to 3 Ru (×2); C to 1 Ru (×4); C to 4 Ru (×2)", "OH*": "O to 3 Ru"}, "along_the_path": {"before": {"eV_against_the_top_on_the_structures_mesh": -1.08, "parting_C4–H5_Å": 1.1, "forming_H5–O13_Å": 3.27, "bonded": "C to 3 Ru; C to 1 Ru (×5); C to 4 Ru (×2); O to 3 Ru"}, "top": {"eV_against_the_top_on_the_structures_mesh": 0.0, "parting_C4–H5_Å": 1.43, "forming_H5–O13_Å": 1.38, "bonded": "C to 3 Ru; C to 1 Ru (×4); C to 2 Ru; C to 4 Ru (×2); O to 2 Ru"}, "after": {"eV_against_the_top_on_the_structures_mesh": -1.12, "parting_C4–H5_Å": 2.76, "forming_H5–O13_Å": 0.98, "bonded": "C to 3 Ru (×2); C to 1 Ru (×4); C to 4 Ru (×2); O to 2 Ru"}}, "at_the_top": {"bonds_to_the_slab_Å": {"C1–Ru(s)": [2.0, 2.02, 2.12], "C2–Ru(s)": [2.21], "C4–Ru(s)": [2.16, 2.47], "C6–Ru(s)": [2.46], "C8–Ru(s)": [2.21], "C9–Ru(s)": [2.04, 2.05, 2.21, 2.27], "C10–Ru(s)": [2.24], "C12–Ru(s)": [2.08, 2.12, 2.22, 2.28], "O13–Ru(s)": [1.98, 2.03]}, "own_bonds_Å": {"C1–C2": 1.44, "C2–C4": 1.45, "C4–C6": 1.46, "C6–C8": 1.48, "C8–C9": 1.46, "C8–C10": 1.45, "C10–C12": 1.45}, "bader_charge_e": -2.47, "bader_charges_e": {"C1": -0.47, "C2": -0.08, "C4": -0.3, "C6": -0.1, "C8": -0.05, "C9": -0.51, "C10": -0.07, "C12": -0.52, "O13": -0.89}, "work_function_eV": {"clean": 5.2, "with_it": 4.62}, "d_band_centre_of_the_bonded_atoms_when_clean_eV": -1.38, "largest_move_of_a_slab_atom_Å": 0.23, "wavenumbers_cm-1": "1575i 144 227 251 260 279 314 340 369 379 408 413 431 459 471 519 551 580 603 638 702 757 806 825 932 957 1065 1089 1102 1135 1161 1206 1229 1278 1306 1338 3005 3010 3038", "structure_Å": "C1 0.00 0.00 1.29; C2 0.15 -1.18 2.09; H3 0.83 -1.22 2.95; C4 -0.62 -2.34 1.69; H5 -1.94 -1.81 1.48; C6 -0.43 -3.72 2.10; H7 0.25 -3.98 2.93; C8 -1.55 -4.63 1.78; C9 -2.59 -4.13 0.88; C10 -1.58 -6.08 1.90; H11 -0.85 -6.61 2.51; C12 -2.53 -6.77 1.04; O13 -3.22 -1.32 1.38; Ru(s) -1.22 0.02 -0.32; Ru(s) -3.88 -8.13 0.22; Ru(s) 0.97 -1.41 0.05; Ru(s) -1.30 -2.71 -0.33; Ru(s) 0.97 -4.09 0.11; Ru(s) -1.23 -5.49 -0.23; Ru(s) -3.89 -5.47 0.07; Ru(s) -3.91 -2.76 0.12; Ru(s) -1.29 -8.16 -0.26; Ru(s) -3.89 0.02 0.09"}}, "run_times": ["a search for a fragment's poses with the learned potential PET-MAD (68 atoms): 696 s on 16 vCPUs (Intel Xeon).", "a search for a step's saddles with the learned potential PET-MAD (69 atoms): 836 s on 16 vCPUs (AMD EPYC).", "rev-vdW-DF2 search for a saddle and its ends in our DFT code, with the learned potential PET-MAD choosing the steps, 2 runs (69 atoms): 286 to 759 s each on 16 vCPUs (AMD EPYC).", "rev-vdW-DF2 relaxation of a slab in our DFT code (56 atoms): 27 s on 16 vCPUs (AMD EPYC).", "rev-vdW-DF2 single point on a slab in our DFT code, with a search for lower electronic states, 3 runs (56 to 69 atoms): 19 to 280 s each on 16 vCPUs (AMD EPYC, Intel Xeon).", "r²SCAN+rVV10 single point on a slab in our DFT code, with a search for lower electronic states, 2 runs (56 to 69 atoms): 134 to 162 s each on 16 vCPUs (AMD EPYC).", "optB88-vdW single point on a slab in our DFT code, with a search for lower electronic states, 2 runs (56 to 69 atoms): 45 to 136 s each on 16 vCPUs (AMD EPYC, Intel Xeon).", "RPBE single point on a slab in our DFT code, with a search for lower electronic states, 2 runs (56 to 69 atoms): 65 to 114 s each on 16 vCPUs (Intel Xeon).", "searches for saddles and their ends with a learned potential, and not DFT (69 atoms): 23 s on one shared H100.", "rev-vdW-DF2 force constants of an adsorbate by finite differences in our DFT code, 3 runs (69 atoms): 245 to 951 s each on 16 vCPUs (AMD EPYC, Intel Xeon)."]}